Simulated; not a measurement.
{"formula": "Ba3CaIr2O9", "space_group": "C2/c", "property": "magnetic ground state among collinear orders", "method": {"name": "r²SCAN", "program": "dft", "known_error": "On oxides and halides that come out as metals without a U in our tests, it told rightly whether a magnet has a net moment or is an antiferromagnet in 25 of 44, and gave moments to 32 of 38 that have no magnetic order. Its competing phases and elements may have used one too. Put on one zero, their energies agreed within 0.13 meV per atom in nine of ten, but about one magnetic run in fifty ended in another state."}, "notes": ["The moments are spins alone, and a site's is that within a sphere whose radius is about 0.4 of its atom's shortest bond. That holds only a third to three quarters of a 4d or 5d ion's spin.", "A label such as O1 counts that element's sites, in the structure's order.", "The values with spin–orbit coupling rest on a further run, with no atom moved and the spins started along c. All the others leave it out.", "The crystal's structure is within 0.1 Å of space group P6_3/mmc.", "Without a U, r²SCAN can turn an insulating oxide or halide with moments into a metal.", "The magnetic orders were compared without spin–orbit coupling, which is strong on Ir, and can change which is lowest.", "r²SCAN can give a metal moments that are too large, or that the real one lacks, and can choose the wrong order."], "caution": "Some of these results are doubtful; see the notes after them.", "structure": {"cell": {"a": 5.895, "b": 10.217, "c": 14.572, "beta": 90.3}, "sites": [["Ba", "4e", 0, -0.0001, 0.25], ["Ba", "8f", 0.001, 0.3333, 0.5863], ["Ca", "4a", 0, 0, 0], ["Ir", "8f", 0.0022, 0.3332, 0.1638], ["O", "4e", 0, 0.4886, 0.25], ["O", "8f", 0.0041, 0.1795, 0.0882], ["O", "8f", 0.2268, 0.4103, 0.4131], ["O", "8f", 0.2334, 0.2554, 0.2515], ["O", "8f", 0.2354, 0.4104, 0.09]], "relaxed_in": "r²SCAN", "starting_structure": "a calculated one from the Materials Project"}, "values": {"magnetic_order": "antiferromagnetic", "kind_of_order_is_decided_in_this_method": true, "net_moment_μB_per_formula_unit": 0.0, "site_moments_μB": {"Ir": [0.34, -0.34], "O1": [0.11, -0.11], "O2": [0.07, -0.07], "O3": [0.06, -0.06], "O4": [0.11, -0.11], "O5": [0.06, -0.06]}, "with_spin_orbit": {"sizes_of_spin_moments_μB": {"Ir": 0.29}}, "without_it_on_the_same_k_points": {"sizes_of_spin_moments_μB": {"Ir": 0.34}}, "list_of_orders": [{"order": "the ground state's order (spins opposed in none of the Ir–Ir pairs at 2.50 Å, 1/3 at 5.86 Å and 2/3 at 5.90 Å)", "energy_meV_per_magnetic_atom": -10.5}, {"order": "spins opposed in none of the Ir–Ir pairs at 2.50 Å, 2/3 at 5.86 Å and 2/3 at 5.90 Å", "energy_meV_per_magnetic_atom": -8.3}, {"order": "parallel spins", "energy_meV_per_magnetic_atom": 0}, {"order": "spins opposed in all of the Ir–Ir pairs at 2.50 Å, none at 5.86 Å and none at 5.90 Å", "energy_meV_per_magnetic_atom": 0.7}]}, "ground_state": {"method": "r²SCAN", "program": "dft", "energy_above_hull_meV_per_atom": 8}, "notes_on_the_results": {"notes": ["By their coarse meshes of k-points, the list's energies can be several meV off.", "Another structure of this formula, one from the Materials Project in space group P-3m1, lies 5 meV per atom below the crystal.", "Spins are parallel out to 2.51 Å, and opposed in 1/3 of the Ir–Ir pairs at 5.86 Å and in 2/3 at 5.90 Å. The spins form (110) layers 1.7 to 3.4 Å apart, two up and two down.", "This is the lowest state found from ten collinear starts. The list's distances and energies, per Ir, are from rougher runs with fewer k-points, on the structure relaxed from parallel spins. With the two compared states relaxed and with the full k-points, this state lies 12.2 meV per Ir below parallel spins. The list leaves out further states, from +3.8 up.", "In its magnetic order, a distortion strains the crystal by up to 0.5% and shifts atoms by up to 0.06 Å, which is averaged out in the structure that is given.", "Spin–orbit coupling takes the ground state's density of states at the Fermi level from 0.22 to 0.52 per eV per atom. So large a change may come from a sharp peak, and is then unreliable.", "By the formula's charges, its Ir has four 5d electrons, and in an octahedron spin–orbit coupling usually leaves such an ion with no moment (J = 0). So the real crystal may well have no moments on Ir, and no order of them. In our tests K₂OsBr₆ and Ba₂YIrO₆ kept their moments even with the coupling, though both are really non-magnetic (Warzanowski et al., doi:10.1103/PhysRevB.108.125120, 2023; and Hammerath et al., arXiv:1707.06027, 2017)."]}}